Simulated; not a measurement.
{"formula": "Ba6Si2I3Br", "space_group": "C2/m", "property": "electric field gradients and quadrupole couplings", "method": {"name": "r²SCAN+rVV10", "program": "dft", "known_error": "In our tests on 74 crystals, 83 quadrupole couplings of various elements lay typically 10% from the measured ones, and within 25% four times in five, though small ones can be far off."}, "notes": ["The gradients are for atoms at rest. Vzz is the tensor's principal value of largest size. A coupling is the size of eQVzz/h, for the isotope's tabulated quadrupole moment Q (Stone, IAEA, INDC(NDS)-0833, 2021). A site's number counts its element's sites in the structure's order.", "Spin–orbit coupling is left out, which can move the gradients at and beside I. In our tests it moved some heavy elements' by next to nothing, and Bi's in Bi₂Se₃ by over half."], "caution": "The crystal's structure or ground state is in some doubt; see the notes after the results.", "values": {"sites": {"Ba1": {"Vzz_1e21_V_per_m2": 10.7, "asymmetry": 0.67, "isotope": "137Ba", "quadrupole_coupling_size_MHz": 60.9, "highest_NQR_line_MHz": 32.7}, "Ba2": {"Vzz_1e21_V_per_m2": 6.56, "asymmetry": 0.51, "isotope": "137Ba", "quadrupole_coupling_size_MHz": 37.4, "highest_NQR_line_MHz": 19.5}, "Ba3": {"Vzz_1e21_V_per_m2": -11.6, "asymmetry": 0.07, "isotope": "137Ba", "quadrupole_coupling_size_MHz": 65.9, "highest_NQR_line_MHz": 33.0}, "Si": {"Vzz_1e21_V_per_m2": 0.73, "asymmetry": 0.09}, "I1": {"Vzz_1e21_V_per_m2": -6.43, "asymmetry": 0.53, "isotope": "127I", "quadrupole_coupling_size_MHz": 107, "highest_NQR_line_MHz": 30.5}, "I2": {"Vzz_1e21_V_per_m2": -3.37, "asymmetry": 0.5, "isotope": "127I", "quadrupole_coupling_size_MHz": 56.0, "highest_NQR_line_MHz": 16.1}, "Br": {"Vzz_1e21_V_per_m2": -3.61, "asymmetry": 0.19, "Vzz_axis": "at 73° to its shortest bond (to Ba)", "isotope": "79Br", "quadrupole_coupling_size_MHz": 26.9, "highest_NQR_line_MHz": 13.6}}}, "structure": {"cell": {"a": 21.691, "b": 4.862, "c": 9.937, "beta": 105.26}, "sites": [["Ba", "4i", 0.1685, 0, 0.6129], ["Ba", "4i", 0.1767, 0, 0.0548], ["Ba", "4i", 0.4845, 0, 0.2536], ["Si", "4i", 0.3391, 0, 0.1804], ["I", "2a", 0, 0, 0], ["I", "4i", 0.3413, 0, 0.6723], ["Br", "2c", 0, 0, 0.5]], "relaxed_in": "r²SCAN+rVV10", "starting_structure": "a calculated one from the Alexandria database"}, "ground_state": {"method": "r²SCAN+rVV10", "program": "dft", "energy_above_hull_meV_per_atom": 33, "magnetic_order": "none"}, "notes_on_the_results": {"notes": ["By Löwdin's projections, Br's p orbital along the axis of Vzz holds 1.81 electrons, and the two across it 1.79 each on average. These counts move charge from anions to cations, so they compare only between sites with like neighbours, and to about 0.03 electron. In our tests an imbalance of under 0.2 electron followed the gradient poorly.", "At Ba1, Ba2, Ba3, Si, I1 and I2, a coarser mesh of k-points may change the gradient by up to a quarter, or by 0.04 × 10²¹ V/m² where it is small.", "The remaining notes are on the crystal's structure and ground state.", "The ground state's bands, in r²SCAN+rVV10, touch or overlap only slightly, and that functional can close a real gap."]}, "run_times": {"this_property": ["r²SCAN+rVV10 single point with electric field gradients, 2 runs (12 atoms): 20 s (200 k-points) and 61 s (450 k-points) on 16 vCPUs (Intel Xeon).", "r²SCAN+rVV10 single point (12 atoms, 200 k-points): 39 s on 16 vCPUs (Intel Xeon).", "Together these used 32 vCPU-minutes."]}}